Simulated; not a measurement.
{"formula": "BaPt2P3", "space_group": "P2_1/c", "property": "point defect", "of": {"defect": "O on P's site", "site": ["P", "4e", 0.0693, 0.1207, 0.5699]}, "method": {"name": "HSE06 supercell at one k-point, with the atoms held where r²SCAN left them after a search in PBEsol, and corrected for its size", "program": "VASP 6.6.1, with our DFT code for the band gap and the permittivities, and pydefect 0.10.1 for the correction", "known_error": "Twenty donors' levels were 0.13 eV from measured ones on average, but the eight deeper than 0.1 eV were 0.3 off and the worst 1.2."}, "notes": ["Charges from +1 to −1 were calculated, in a supercell of 48 atoms whose images lie 10.2 Å apart. There, at one mean-value k-point, away from Γ, VASP relaxed twelve defect structures with PBEsol, and then, with r²SCAN, the best at each charge that the defect held. A relaxation stops, often at its first step in the second functional, once it is predicted to gain under 4 meV more in the first or 8 meV in the second, and that gain is counted. One that runs out of steps may have up to 50 meV left. The size correction (after Kumagai and Oba) uses a static permittivity of 20 to 36 by axis. Of three sites it is on the one that is lowest at a charge of +1, by 0.31 and 0.84 eV in PBEsol. Its other charges were started only there, and on another site its levels may differ.", "VASP then ran HSE06 on three of the defect's structures and on the perfect cell, with the atoms held. Those are the states that were stable in r²SCAN or might become so, and the hybrid hasn't tested any other charge. The valence-band top is the perfect cell's highest level, moved by r²SCAN's step from its k-point to the true top, and the gap of 0.5 eV is HSE06's by our DFT code. These values leave out spin–orbit coupling, which hardly changes the ground state's gap.", "Only the nearest neighbours are listed, so longer bonds may be left out."], "caution": "Some of these results are doubtful; see the notes after them.", "structure": {"cell": {"a": 8.365, "b": 5.802, "c": 11.7, "beta": 106.78}, "sites": [["Ba", "4e", 0.2403, 0.0861, 0.3521], ["Pt", "2a", 0, 0, 0], ["Pt", "2b", 0.5, 0, 0], ["Pt", "4e", 0.3384, 0.5161, 0.1613], ["P", "4e", 0.0693, 0.1207, 0.5699], ["P", "4e", 0.2757, 0.6158, 0.5829], ["P", "4e", 0.4551, 0.1522, 0.1746]], "relaxed_in": "r²SCAN", "starting_structure": "a calculated one from the Materials Project"}, "values": {"host_band_gap_eV": 0.47, "stable_charges": [1, 0], "further_charges_may_be_stable": true, "transition_levels": [{"charges": "+1/0", "above_valence_band_eV": null, "below_conduction_band_eV": null}]}, "ground_state": {"method": "r²SCAN", "program": "our DFT code", "energy_above_hull_meV_per_atom": 0, "magnetic_order": "none"}, "notes_on_the_results": {"notes": ["As the Fermi level rises through the gap, the defect's charge goes from +1 to 0. (+1/0) isn't settled: at a charge of 0, not every starting structure settled in the search for a distortion that traps its electron. It isn't known whether the defect can turn negative.", "Counting from the valence-band top, the study from r²SCAN's energies, in the same gap, has (+1/0) not settled.", "At a charge of +1, it has 1 P at 1.75 Å and 2 Pt at 2.40 to 2.50 Å, where P had 1 P at 2.21 Å and 2 Pt at 2.34 to 2.36 Å, and lies 0.5 Å off the site.", "At a charge of −1 the extra electrons spread widely from each of the search's usual starting structures that settled in PBEsol, whose conduction band lies too low. So four distorted starting structures were relaxed again at a k-point where that band lies 0.32 eV higher. None gave a settled structure with those electrons localised in the gap. A DX centre isn't ruled out.", "These further numbers aren't settled. By HSE06's own states, at +1, 0 and −1, (+1/0) lies 0.01 eV inside the conduction band. The energy of so spread an electron depends on the cell. At its one k-point, the perfect crystal's lowest empty level lies 0.36 eV above the conduction-band bottom, and the electron gains up to 0.12 eV by exchange with itself.", "The remaining notes are on the crystal's structure and ground state.", "In r²SCAN, a gap as narrow as this crystal's is often half the real one, or less."]}, "run_times": {"this_property": ["Our DFT code, r²SCAN single point (24 atoms, 18 k-points): 16 s on 4 vCPUs (AMD EPYC).", "Our DFT code, HSE06 single point with band energies, 3 runs (24 atoms, 36 k-points): from 7.2 min (bands at 6 k-points) to 9.8 min (bands at 14 k-points) on 32 vCPUs (AMD EPYC), summing to 27 min.", "Our DFT code, r²SCAN single point with band energies (24 atoms, 36 k-points, bands at 4 k-points): 9 s on 16 vCPUs (AMD EPYC).", "Our DFT code, r²SCAN DFPT Γ-point phonons, permittivity and Born charges with their ground state (24 atoms, 80 k-points, further k-points of its own for the field's response): 12 min on 16 vCPUs (AMD EPYC).", "pydefect, finite-size charge corrections, 14 runs: 2 to 3 s each on 4 vCPUs, summing to 36 s.", "Its runs, timed or not, include those on the perfect crystal, and the semilocal search for the defect's structures."]}}